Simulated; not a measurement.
{"formula": "Na2YIrO6", "space_group": "P2_1/c", "property": "Mössbauer parameters", "of": {"nucleus": "193Ir"}, "method": {"name": "r²SCAN", "program": "dft", "known_error": "These runs use the DFT code's usual PAW data, as the ground state did."}, "notes": ["The hyperfine field rests on the calculated magnetic order, leaves out its orbital and dipolar parts, which can be as large, and isn't given as a value. It has hardly been tested at this nucleus, and may be several times off.", "Spin–orbit coupling is left out, which can move the gradients at and beside Ir. In our tests it moved some heavy elements' by next to nothing, and Bi's in Bi₂Se₃ by over half.", "The gradients are those of the magnetic state, whose order, uneven filling of the orbitals or slight distortion can give a site a gradient or an asymmetry that the structure's symmetry forbids.", "The gradient at Ir depends on how its open d shell is filled, which spin–orbit coupling, left out here, can change. In our tests on four salts of Fe with nearly degenerate d orbitals, the splittings were mostly 1.6 to 3 times too large.", "Where the asymmetry is near 1, the signs and Vzz's axis say little.", "The remaining notes are on the crystal's structure and ground state.", "Without a U, r²SCAN can turn an insulating oxide or halide with moments into a metal.", "The magnetic orders were compared without spin–orbit coupling, which is strong on Ir, and can change which is lowest.", "r²SCAN can give a metal moments that are too large, or that the real one lacks, and can choose the wrong order."], "values": {"sites": {"Ir": {"isomer_shift_mm_per_s": 1.65, "quadrupole_splitting_mm_per_s": -1.12, "Vzz_1e21_V_per_m2": -6.35, "asymmetry": 0.97, "Vzz_axis": "at 36° to its shortest bond (to O)", "contact_hyperfine_field_T": null}}}, "structure": {"cell": {"a": 5.556, "b": 5.684, "c": 9.669, "beta": 124.7}, "sites": [["Na", "4e", 0.2605, 0.043, 0.7498], ["Y", "2a", 0, 0, 0], ["Ir", "2d", 0.5, 0, 0.5], ["O", "4e", 0.1801, 0.0276, 0.272], ["O", "4e", 0.2702, 0.6844, 0.0453], ["O", "4e", 0.3725, 0.2253, 0.0504]], "relaxed_in": "r²SCAN", "starting_structure": "a calculated one from the Alexandria database"}, "ground_state": {"method": "r²SCAN", "program": "dft", "energy_above_hull_meV_per_atom": 48, "magnetic_order": "antiferromagnetic"}, "notes_on_the_results": {"notes": ["The parameters are for atoms at rest. Velocities are for the γ ray of 73 keV. The splitting has the sign of eQVzz, for the ground level's tabulated quadrupole moment Q of +751 mb (Stone, IAEA, INDC(NDS)-0833, 2021).", "At Ir the calculation gives a contact hyperfine field of size 58.0 T.", "By Löwdin's projections in the DFT code, Ir's d orbitals hold 6.42 electrons, and dxy + dx²−y² − (dxz + dyz)/2 − dz² is −0.04, with z along the axis of Vzz. These counts move charge from anions to cations, so they compare only between sites with like neighbours, and to about 0.03 electron. A positive imbalance makes Vzz more positive, but uneven p orbitals, which aren't counted, often outweigh it.", "The isomer shift is against Ir metal, from the density at the nucleus by a straight line that is fitted to the measured shifts of 7 sites. So few sites make the known error itself unsure, and five of them are complex ions, which we calculated in salts of our own choice."]}, "run_times": {"this_property": ["r²SCAN single point with electric field gradients (40 atoms, 224 k-points, spin-polarised): 3.2 min on 16 vCPUs (Intel Xeon).", "r²SCAN single point with electric field gradients on a coarser k-mesh as a check (40 atoms, 120 k-points, spin-polarised): 59 s on 16 vCPUs (Intel Xeon).", "r²SCAN single point (40 atoms, 200 k-points, spin-polarised): 2.3 min on 16 vCPUs (Intel Xeon).", "Together these used 1.7 vCPU-hours."]}}